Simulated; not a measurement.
{"formula": "ZrTi2PdN", "space_group": "P4/mmm", "property": "plasma frequency and Fermi velocity", "method": {"name": "r²SCAN", "program": "The DFT code and BoltzTraP2 26.3.1", "known_error": "In our tests on 28 metals, its plasma frequencies missed the measured ones by 13% in the median and were mostly too high, most of all in the magnets Fe and FeSn, at 1.7 and 2.6 times the measured."}, "notes": ["BoltzTraP2 interpolated the bands from 250 irreducible k-points. The sums over the Fermi surface are at 300 K, without spin–orbit coupling. The plasma frequency is Drude's, unscreened. All electrons are taken to have one mean free path λ, which isn't calculated. Correlations that make electrons heavier are left out."], "values": {"plasma_frequency_eV": 3.41, "rms_fermi_velocity_1e5_m_per_s": 3.4, "resistivity_times_mean_free_path_1e-16_ohm_m2": 16.1, "lowest_plasma_frequency_eV": 3.37, "highest_plasma_frequency_eV": 3.49, "resistivity_times_mean_free_path_along_best_axis_1e-16_ohm_m2": 15.9, "resistivity_times_mean_free_path_along_worst_axis_1e-16_ohm_m2": 16.3}, "structure": {"cell": {"a": 4.106, "c": 4.427}, "sites": [["Zr", "1a", 0, 0, 0], ["Ti", "2e", 0, 0.5, 0.5], ["Pd", "1c", 0.5, 0.5, 0], ["N", "1b", 0, 0, 0.5]], "relaxed_in": "r²SCAN", "starting_structure": "a calculated one from the Alexandria database"}, "ground_state": {"method": "r²SCAN", "program": "dft", "energy_above_hull_meV_per_atom": 75, "magnetic_order": "none"}, "notes_on_the_results": {"notes": ["The plasma frequency is 3.37 eV in the ab plane and 3.49 along c, with a root mean square of 3.41. On their own k-mesh, these sums have 0.57 states per eV and atom at the Fermi level.", "The resistivity times λ is 15.9 × 10⁻¹⁶ Ω m² in the ab plane and 16.3 along c, with a harmonic mean of 16.1."]}, "run_times": {"this_property": ["r²SCAN single point with band energies, 3 runs (5 atoms, 588 k-points): from 7 s (bands at 100 k-points) to 11 s (bands at 320 k-points) on 4 vCPUs (AMD EPYC), summing to 26 s.", "BoltzTraP2, band interpolation and Boltzmann transport, 2 runs (5 atoms, 5 bands): 7 s (100 irreducible k-points) and 7 s (250 irreducible k-points) on 4 vCPUs (AMD EPYC).", "Together these used 2.7 vCPU-minutes."]}}